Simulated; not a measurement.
{"material": "amorphous SiO₂/largely crystalline HfO₂ with an oxide layer of 75% Y and 25% Gd", "family": "dipole layers between amorphous silica and largely crystalline hafnia", "design": {"dopant": "Y", "codopant": "Gd", "share": 25}, "added_cations_1e14_per_cm2": {"Gd": 1.81, "Y": 5.44}, "method": "Learned potentials made this structure. NEP89 quenched the two films, and PET-MAD relaxed them, and then, with every mass set to 25 u, melted the middle of the stack at 5000 K, held it at 3200 K for 4.5 ps, cooled it to 1400 K in 9 ps and then to 100 K, and relaxed it. r²SCAN in VASP at 420 eV (PAW, Γ point, dipole correction) then relaxed it for up to 12 steps, towards 0.12 eV/Å. Atoms tagged 0 stayed where the potentials put them, and those tagged 2 moved as one body. A threshold shift is the vacuum step of a blank, which is the same stack with a layer of HfO₂, less this stack's. The learned potential is poor for open 4f shells, so it melted Y in place of Gd, and only the DFT relaxation tells the two apart. There Gd is trivalent, with its 4f electrons held in the core, so their levels are left out of the gap. Our DFT code has no PAW file of Eu, Gd or Yb with 4f in the core, so VASP calculated these cells. The undoped ones are our DFT code's.", "check_against_measurements": "This method missed its check: for six elements, differences between mean shifts were 0.32 V off, where 0.25 was allowed and predicting no change gives 0.44. That supports a large change's direction, and not its size. The other quantities are unchecked. Measured with Gd alone, in other stacks: about −0.35 V from a cap of unknown dose, though +0.11 V without the gate's silicon overlayer (Caraveo-Frescas et al., Applied Physics Letters, 2012). Measured with Y alone, in other stacks: −0.14 V for 0.1 nm of its oxide, and −0.22 V for 0.7 nm (Zheng et al., IEEE Transactions on Electron Devices, 2022).", "limits": "There is no silicon channel, gate metal or fixed charge, and the layer was put at the interface by hand. The potentials have no explicit long-range electrostatics. PET-MAD's energies favour large dipoles more than r²SCAN's do, so it probably exaggerates differences between layers. The slab's free faces can set its gap. The melt's height is fixed by an assumed volume for each oxide, which the added thickness mostly repeats.", "note": "This is one small glass. Its step scatters from glass to glass by 0.6 to 1.2 V, depending on the layer, so only the mean of many is a prediction. A state's shares are of its weight inside VASP's PAW spheres, and another division would give other shares.", "zero_of_the_shifts": "The blank only adds HfO₂ to HfO₂, which should shift nothing, yet its vacuum step lies 0.26 ± 0.05 V from that of the stack with no layer, for an unknown cause. So the zero of these shifts is unsure by about that much, and those from the blank were mostly more negative than the measured ones.", "threshold_shift_of_all_cells_V": {"mean": -0.417, "standard_error": 0.066, "cells": 128, "mean_from_the_stack_with_no_layer": -0.152}, "r2SCAN": {"vacuum_step_hafnia_less_silica_eV": -1.161, "slab_gap_eV": 4.512, "highest_filled_state_shares": {"O": 0.94, "Si": 0.0, "Hf": 0.06, "Gd": 0.0, "Y": 0.0}, "lowest_empty_state_shares": {"O": 0.2, "Si": 0.02, "Hf": 0.6, "Gd": 0.04, "Y": 0.14}, "threshold_shift_V": -0.01, "largest_force_left_eV_per_angstrom": 0.099, "dopants": {"Gd": {"effective_coordination_number": 4.95, "oxygen_bond_angstrom": 2.309, "share_of_its_oxygens_on_Si": 0.5, "share_of_its_oxygens_on_Hf": 0.67}, "Y": {"effective_coordination_number": 4.98, "oxygen_bond_angstrom": 2.25, "share_of_its_oxygens_on_Si": 0.36, "share_of_its_oxygens_on_Hf": 0.59}}, "Si_O_Si_bridges": 42, "oxygens_on_one_Si": 12, "O_O_bonds": 0}, "structure_from_the_learned_potentials": {"cell_angstrom": [10.5, 10.5, 29.0], "elements": "O O O O O Si Si O O O O O O O Si O O Si O O O Si Si Si Si O O Si O O O Si O Si O O O O O O O Si O O O Si O Si O O Si Si O O Si O Si O O Si Si O O O Si O Si O O Si O Si Hf Hf Hf Hf Hf O O O O Hf O O Hf O Hf Hf Hf O O O O Hf O Hf O O O O O O O O O O O O O O O Hf Hf O Hf O Hf O O O Hf O Hf O O O O Hf O Hf O Hf Hf Hf O O O O O O O O O Hf O O Gd Y O Gd O Y O O O O O O O O Y Y Y Y", "tags": "11101111001111100001111010001011000001101101100001000001001011000110000121212121212221212211122211122221221121121221221211112211111121221221221111111111111111111111", "positions_angstrom": [[3.6, 8.496, 12.551], [2.592, 9.914, 10.616], [2.078, 4.484, 10.014], [6.349, 4.383, 5.732], [6.806, 9.073, 9.087], [3.994, 6.966, 12.5], [2.204, 4.703, 11.63], [5.531, 6.862, 11.933], [3.03, 7.819, 6.084], [0.044, 4.913, 8.462], [0.004, 0.464, 9.721], [4.673, 2.334, 10.256], [7.986, 0.641, 10.066], [4.263, 6.354, 13.987], [2.418, 9.566, 12.207], [4.617, 9.996, 6.253], [5.6, 1.878, 5.738], [1.66, 4.864, 8.519], [2.139, 3.711, 7.486], [2.776, 6.235, 11.758], [7.601, 9.137, 11.728], [4.969, 3.315, 11.523], [2.631, 9.866, 9.008], [7.954, 4.515, 5.996], [6.597, 6.006, 10.978], [3.749, 8.804, 8.433], [10.024, 2.492, 7.418], [2.183, 3.877, 5.866], [3.499, 3.806, 12.063], [4.959, 3.397, 7.811], [3.167, 8.501, 18.182], [3.861, 5.431, 15.344], [3.728, 3.622, 5.436], [8.817, 10.15, 6.132], [9.662, 0.844, 5.401], [1.021, 2.878, 5.27], [1.15, 9.013, 8.431], [5.736, 2.628, 12.754], [6.582, 6.547, 9.442], [2.187, 6.271, 7.924], [7.557, 4.529, 14.031], [4.068, 0.234, 14.428], [5.723, 0.973, 8.211], [9.28, 8.678, 9.942], [0.931, 9.009, 12.466], [6.803, 7.678, 8.283], [1.872, 5.429, 5.457], [10.202, 9.527, 8.915], [5.679, 7.827, 7.114], [3.031, 0.299, 13.16], [5.149, 3.364, 6.184], [10.038, 2.383, 5.79], [9.385, 9.998, 7.634], [8.171, 4.303, 7.612], [5.798, 0.552, 6.629], [3.16, 0.921, 8.56], [9.48, 3.697, 8.36], [8.848, 3.365, 5.25], [9.504, 1.588, 11.994], [4.233, 8.568, 6.919], [7.826, 9.541, 10.221], [9.258, 2.972, 9.803], [7.244, 10.468, 6.249], [8.555, 5.945, 5.48], [9.135, 7.288, 6.199], [0.821, 4.572, 12.46], [4.524, 1.953, 8.707], [8.223, 7.359, 7.558], [0.26, 7.228, 6.377], [1.817, 6.752, 6.412], [8.934, 8.699, 5.398], [9.38, 1.434, 10.41], [0.88, 1.368, 23.314], [4.992, 4.635, 19.653], [3.474, 3.119, 22.229], [10.246, 8.464, 19.618], [8.723, 6.618, 22.206], [3.638, 3.097, 20.069], [2.358, 4.867, 21.933], [3.554, 1.222, 17.951], [7.603, 4.869, 21.921], [10.219, 1.322, 19.553], [4.845, 3.123, 23.702], [7.287, 10.113, 23.739], [6.139, 1.367, 23.325], [9.421, 8.001, 17.841], [3.475, 6.62, 22.226], [6.289, 3.06, 14.704], [8.721, 10.118, 22.205], [2.031, 3.116, 23.75], [7.671, 7.001, 16.211], [1.096, 1.546, 17.059], [5.754, 10.298, 18.698], [6.14, 4.868, 23.322], [10.089, 3.118, 23.681], [0.884, 4.866, 23.316], [5.381, 4.844, 15.515], [6.113, 2.78, 19.539], [0.872, 3.069, 19.475], [4.884, 1.375, 21.744], [4.885, 8.369, 21.742], [7.288, 6.618, 23.737], [2.03, 6.619, 23.743], [3.661, 10.163, 20.231], [7.604, 8.368, 21.918], [10.132, 1.372, 21.724], [3.806, 4.824, 18.102], [8.901, 3.151, 20.088], [10.132, 8.372, 21.726], [7.936, 1.87, 14.278], [3.34, 10.083, 15.724], [6.141, 8.366, 23.321], [7.81, 6.626, 18.194], [7.288, 3.12, 23.739], [0.884, 8.369, 23.313], [1.162, 5.068, 17.672], [3.473, 10.122, 22.225], [4.844, 10.122, 23.697], [3.92, 6.586, 19.976], [2.029, 10.119, 23.746], [2.015, 10.267, 17.207], [8.956, 6.613, 20.028], [4.688, 1.285, 19.606], [6.339, 7.695, 18.862], [10.09, 6.62, 23.68], [4.844, 6.62, 23.702], [6.592, 5.015, 18.525], [4.725, 8.564, 19.525], [9.073, 10.112, 20.127], [2.643, 6.499, 18.221], [5.484, 9.876, 14.315], [10.396, 4.9, 19.47], [8.721, 3.119, 22.206], [7.696, 3.227, 18.369], [2.356, 1.371, 21.931], [10.132, 4.867, 21.728], [8.997, 1.628, 18.009], [2.359, 8.372, 21.932], [4.882, 4.873, 21.743], [0.885, 10.097, 19.035], [10.088, 10.124, 23.679], [7.603, 1.368, 21.927], [0.331, 9.725, 16.086], [9.29, 8.368, 15.787], [2.772, 4.249, 15.24], [10.305, 6.941, 14.676], [6.014, 0.298, 16.588], [9.652, 1.332, 15.949], [3.095, 6.559, 16.241], [6.766, 6.456, 14.277], [1.03, 6.779, 19.532], [2.403, 3.106, 17.864], [6.785, 2.414, 16.692], [8.045, 10.122, 15.814], [4.764, 1.609, 15.047], [8.01, 6.153, 11.781], [8.266, 8.309, 13.959], [10.216, 3.295, 14.988], [5.94, 4.518, 10.97], [9.037, 4.799, 17.985], [0.778, 5.099, 15.413], [9.671, 7.682, 12.45], [9.282, 3.464, 13.066], [7.419, 10.351, 13.516]]}, "structure_after_r2SCAN": {"cell_angstrom": [10.5, 10.5, 29.0], "elements": "O O O O O Si Si O O O O O O O Si O O Si O O O Si Si Si Si O O Si O O O Si O Si O O O O O O O Si O O O Si O Si O O Si Si O O Si O Si O O Si Si O O O Si O Si O O Si O Si Hf Hf Hf Hf Hf O O O O Hf O O Hf O Hf Hf Hf O O O O Hf O Hf O O O O O O O O O O O O O O O Hf Hf O Hf O Hf O O O Hf O Hf O O O O Hf O Hf O Hf Hf Hf O O O O O O O O O Hf O O Gd Y O Gd O Y O O O O O O O O Y Y Y Y", "tags": "11101111001111100001111010001011000001101101100001000001001011000110000121212121212221212211122211122221221121121221221211112211111121221221221111111111111111111111", "positions_angstrom": [[3.373, 8.509, 12.631], [2.589, 9.911, 10.581], [2.04, 4.45, 10.01], [6.349, 4.383, 5.732], [6.776, 9.092, 9.033], [3.83, 7.011, 12.432], [2.121, 4.691, 11.625], [5.323, 6.989, 11.762], [3.03, 7.819, 6.084], [0.044, 4.913, 8.462], [0.004, 0.47, 9.719], [4.605, 2.353, 10.229], [7.981, 0.683, 9.934], [4.174, 6.3, 13.853], [2.291, 9.64, 12.166], [4.617, 9.996, 6.253], [5.6, 1.878, 5.738], [1.66, 4.864, 8.519], [2.139, 3.711, 7.486], [2.618, 6.254, 11.705], [7.475, 9.224, 11.642], [4.88, 3.33, 11.497], [2.626, 9.869, 8.982], [7.954, 4.515, 5.996], [6.438, 6.073, 10.941], [3.749, 8.804, 8.433], [10.024, 2.492, 7.418], [2.183, 3.877, 5.866], [3.425, 3.816, 12.073], [4.959, 3.397, 7.811], [2.976, 8.547, 17.992], [3.751, 5.426, 15.243], [3.728, 3.622, 5.436], [8.817, 10.15, 6.132], [9.662, 0.844, 5.401], [1.021, 2.878, 5.27], [1.15, 9.013, 8.431], [5.693, 2.612, 12.674], [6.531, 6.53, 9.391], [2.187, 6.271, 7.924], [7.471, 4.548, 13.937], [3.954, 0.303, 14.342], [5.723, 0.973, 8.211], [9.236, 8.706, 9.932], [0.77, 9.156, 12.362], [6.803, 7.678, 8.283], [1.872, 5.429, 5.457], [10.202, 9.527, 8.915], [5.679, 7.827, 7.114], [2.932, 0.39, 13.058], [5.149, 3.364, 6.184], [10.038, 2.383, 5.79], [9.385, 9.998, 7.634], [8.171, 4.303, 7.612], [5.798, 0.552, 6.629], [3.146, 0.919, 8.515], [9.48, 3.697, 8.36], [8.848, 3.365, 5.25], [9.382, 1.532, 11.978], [4.233, 8.568, 6.919], [7.783, 9.6, 10.152], [9.278, 2.992, 9.815], [7.244, 10.468, 6.249], [8.555, 5.945, 5.48], [9.135, 7.288, 6.199], [0.748, 4.55, 12.469], [4.504, 1.951, 8.686], [8.223, 7.359, 7.558], [0.26, 7.228, 6.377], [1.817, 6.752, 6.412], [8.934, 8.699, 5.398], [9.364, 1.437, 10.383], [0.682, 1.422, 23.094], [4.79, 4.676, 19.458], [3.277, 3.172, 22.009], [10.061, 8.52, 19.444], [8.525, 6.672, 21.986], [3.43, 3.149, 19.864], [2.16, 4.921, 21.713], [3.351, 1.277, 17.773], [7.405, 4.923, 21.701], [10.091, 1.363, 19.3], [4.647, 3.176, 23.482], [7.09, 10.166, 23.519], [5.942, 1.42, 23.105], [9.238, 8.056, 17.68], [3.278, 6.674, 22.006], [6.184, 3.122, 14.627], [8.523, 10.172, 21.985], [1.834, 3.17, 23.53], [7.57, 7.045, 16.038], [0.804, 1.52, 17.213], [5.559, 10.353, 18.577], [5.942, 4.922, 23.102], [9.892, 3.172, 23.461], [0.686, 4.919, 23.096], [5.279, 4.869, 15.424], [5.884, 2.833, 19.309], [0.67, 3.176, 19.317], [4.687, 1.428, 21.524], [4.687, 8.422, 21.522], [7.091, 6.672, 23.517], [1.832, 6.672, 23.523], [3.456, 10.209, 20.023], [7.406, 8.421, 21.698], [9.934, 1.425, 21.504], [3.627, 4.884, 17.905], [8.708, 3.212, 19.896], [9.935, 8.426, 21.506], [7.834, 1.923, 14.22], [3.156, 10.172, 15.597], [5.943, 8.419, 23.101], [7.63, 6.688, 18.02], [7.09, 3.173, 23.519], [0.686, 8.423, 23.093], [0.98, 5.141, 17.474], [3.275, 10.175, 22.005], [4.646, 10.175, 23.477], [3.726, 6.642, 19.77], [1.831, 10.173, 23.526], [1.895, 10.278, 17.131], [8.749, 6.674, 19.834], [4.477, 1.342, 19.422], [6.125, 7.778, 18.571], [9.893, 6.673, 23.46], [4.646, 6.674, 23.482], [6.431, 5.098, 18.443], [4.54, 8.618, 19.337], [8.905, 10.178, 19.914], [2.455, 6.547, 18.04], [5.363, 9.928, 14.232], [10.202, 4.97, 19.279], [8.523, 3.173, 21.986], [7.523, 3.308, 18.233], [2.159, 1.424, 21.711], [9.934, 4.92, 21.508], [8.752, 1.657, 17.866], [2.161, 8.426, 21.712], [4.685, 4.927, 21.523], [0.742, 10.082, 18.934], [9.89, 10.178, 23.459], [7.406, 1.421, 21.708], [0.234, 9.746, 15.981], [9.181, 8.419, 15.656], [2.674, 4.223, 15.173], [10.177, 6.998, 14.504], [5.968, 0.354, 16.481], [9.535, 1.35, 15.852], [2.937, 6.589, 16.057], [6.675, 6.516, 14.107], [0.84, 6.828, 19.336], [2.198, 3.169, 17.688], [6.647, 2.506, 16.551], [7.966, 10.16, 15.694], [4.666, 1.673, 14.943], [7.809, 6.266, 11.795], [8.169, 8.42, 13.846], [10.144, 3.307, 14.925], [5.8, 4.583, 10.974], [8.845, 4.862, 17.803], [0.688, 5.153, 15.188], [9.562, 7.783, 12.356], [9.172, 3.436, 13.026], [7.296, 10.446, 13.406]]}, "run_times": ["melt and quench of 2 cells with the learned potential PET-MAD, 64 runs (164 atoms): 2,762 to 4,802 s each on 4 vCPUs (AMD EPYC, Intel Xeon).", "r²SCAN relaxation in VASP, 128 runs (164 atoms): 996 to 7,577 s each on 16 vCPUs (AMD EPYC, Intel Xeon).", "HSE06 single point in VASP, 4 runs (164 atoms): 1,537 to 2,194 s each on 16 vCPUs (AMD EPYC, Intel Xeon)."]}